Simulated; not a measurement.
{"formula": "ScIrF6", "space_group": "R-3", "property": "elastic stiffness", "method": {"name": "r²SCAN, from the stresses under strains of about 1% with the atoms relaxed, at 0 K", "program": "dft", "known_error": "In our tests of r²SCAN on semiconductors and insulators without moments, the bulk modulus was typically 6% from the measured one (167 crystals), and the shear modulus 4%, mostly too high (57)."}, "notes": ["The constants are the independent ones, in Voigt's notation, with x along a and y in the plane of a and b.", "The first three moduli are a polycrystal's, as Hill's means of Reuss's and Voigt's bounds, and they give the sound speeds and the Debye temperature. The hydrostatic bulk modulus is a single crystal's, in the limit of zero pressure. The minimum conductivity is Cahill's estimate of what vibrations alone would carry in the same solid fully disordered, at high temperature, and isn't the crystal's.", "An elastically stable crystal can still have unstable vibrations.", "The values leave out spin–orbit coupling.", "The remaining notes are on the crystal's structure and ground state.", "In our tests on compounds of Rh, Ir, Pd, Pt or Au with oxygen or a halogen, the gap in r²SCAN was typically 30 to 50% narrower than HSE06's, which may itself be too wide.", "With spin–orbit coupling a gap in r²SCAN is usually too narrow, so it needn't be nearer the real one than the gap without."], "caution": "Some of these results are doubtful; see the notes after them.", "structure": {"cell": {"a": 5.144, "c": 14.101}, "sites": [["Sc", "3a", 0, 0, 0], ["Ir", "3b", 0, 0, 0.5], ["F", "18f", 0.0029, 0.3694, 0.2502]], "relaxed_in": "r²SCAN", "starting_structure": "a calculated one from the Alexandria database"}, "values": {"bulk_modulus_GPa": 24.6, "shear_modulus_GPa": 24.1, "young_modulus_GPa": 54.6, "poisson_ratio": 0.13, "elastically_stable": true, "elastic_constants_GPa": {"C11": 49.1, "C12": -6.7, "C13": 25.6, "C33": 69.8, "C44": 46.6, "C14": -23.8, "C15": 5.6}, "density_g_per_cm3": 5.41, "hydrostatic_bulk_modulus_GPa": 20.7, "bulk_modulus_bounds_GPa": [20.7, 28.6], "shear_modulus_bounds_GPa": [15.8, 32.5], "universal_anisotropy_index": 5.6, "bulk_over_shear_modulus": 1.02, "young_moduli_along_x_y_z_GPa": [26.5, 26.5, 38.9], "linear_compressibilities_along_x_y_z_per_TPa": [26.8, 26.8, -5.34], "longitudinal_sound_speed_km_per_s": 3.24, "transverse_sound_speed_km_per_s": 2.11, "mean_sound_speed_km_per_s": 2.31, "debye_temperature_K": 290, "minimum_lattice_thermal_conductivity_W_per_m_K": 0.73}, "ground_state": {"method": "r²SCAN", "program": "dft", "energy_above_hull_meV_per_atom": 20, "magnetic_order": "none"}, "notes_on_the_results": {"notes": ["The crystal is so anisotropic that its polycrystal's moduli are only a rough guide."]}, "run_times": {"this_property": ["r²SCAN relaxation in a fixed cell for the elastic constants, 4 runs (8 atoms, 196 k-points, 4 steps): 9 to 10 s each on 16 vCPUs (AMD EPYC), summing to 39 s.", "r²SCAN relaxation in a fixed cell for the elastic constants (8 atoms, 196 k-points, 1 step): 10 s on 4 vCPUs (AMD EPYC).", "Together these used 11 vCPU-minutes."]}}